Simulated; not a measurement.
{"formula": "Ni2Mo3O8", "space_group": "P6_3mc", "property": "an insulator's band gap by Slater's half-occupation idea, a semilocal stand-in for GW", "method": {"name": "the DFT-1/2 method, starting from the crystal as relaxed in r²SCAN+U (U = 2.4 eV on Ni and 2.7 eV on Mo)", "program": "VASP 6.6.1; Quantum ESPRESSO 7.5 for the free atoms' tabulated potentials", "run_in": "PBEsol-1/2", "in_general": "Ferreira, Marques and Teles's method (2008) adds to PBEsol the change in an atom's potential on losing half an electron, cut off to give the widest gap. It is self-consistent, without spin–orbit coupling. Against Tran and Blaha's measured gaps (2017), ours average 0.3 eV too wide for 32 semiconductors (at worst 1.0), and too narrow for five wide-gap oxides (0.5), seven wide-gap halides (1.0), and copper(I) oxide and halides (0.9). Quantum ESPRESSO's atomic code gives that change in the potential, and VASP the levels. Our own scripts trim the change, add it to the PAW data, choose the shells and radii, and find the band edges.", "caveats": ["The method is poor for magnets. In our tests the gaps of Fe₂O₃, MnO and NiO lay 0.6, 1.6 and 3.3 eV under the measured ones, Cr₂O₃'s wasn't widened, and CoO's and EuO's stayed closed. Both spins have the same correction here, but Doumont, Tran and Blaha (2019) did little better on the first five with one that depends on the spin. It can also err the other way: ferromagnetic GdN got a least direct gap of 1.9 eV, for a measured optical gap of 0.9 (Trodahl et al., 2007).", "Its base functional and its rule for d shells were kept here partly because the alternatives overshot measured gaps further, and this crystal may have been among those compared."]}, "notes": ["The method is poor for magnets. In our tests the gaps of Fe₂O₃, MnO and NiO lay 0.6, 1.6 and 3.3 eV under the measured ones, Cr₂O₃'s wasn't widened, and CoO's and EuO's stayed closed. Both spins have the same correction here, but Doumont, Tran and Blaha (2019) did little better on the first five with one that depends on the spin. It can also err the other way: ferromagnetic GdN got a least direct gap of 1.9 eV, for a measured optical gap of 0.9 (Trodahl et al., 2007)."], "caution": "Some of these results are doubtful; see the notes after them.", "values": {"band_gap_in_PBEsol-1/2_in_eV": 0.33, "excess_of_the_least_direct_gap_over_the_band_gap_in_PBEsol-1/2_in_eV": 0.08}, "structure": {"cell": {"a": 5.745, "c": 9.937}, "sites": [["Ni", "2b", "1/3", "2/3", 0], ["Ni", "2b", "1/3", "2/3", 0.438], ["Mo", "6c", 0.1455, 0.8545, 0.7007], ["O", "2a", 0, 0, 0.0584], ["O", "2b", "1/3", "2/3", 0.8027], ["O", "6c", 0.1691, 0.8309, 0.3165], ["O", "6c", 0.4886, 0.5114, 0.5843]], "relaxed_in": "r²SCAN+U (U = 2.4 eV on Ni and 2.7 eV on Mo)", "starting_structure": "a calculated one from the Materials Cloud three-dimensional crystals database, as copied in the data set Massive Atomic Diversity"}, "notes_on_the_results": {"notes": ["Band gap in PBEsol-1/2, by VASP, on the structure and in the magnetic order that r²SCAN+U gave: 0.33 eV, indirect, from Γ to a point near k = (0.3, 0.27, 0). Both edges belong to the minority spin. The least direct gap within one spin is 0.41 eV, at M. It began from free atoms with the ground state's moments, so a shell that has a choice of orbitals may have filled others than the ground state's. Here k is in the reciprocal axes of the conventional cell.", "In plain PBEsol, the valence top's projection on the atoms' orbitals is 68% Ni d and 19% O p. Half an electron was taken from O 2p.", "The radii were scanned on a coarser k-mesh, where plain PBEsol gives no gap. With O 2p's potential cut off at 1.09, 1.27 and 1.49 Å, the gap is 0.31, 0.33 and 0.31 eV, against 0.01 without it, so 1.27 Å was taken. With Ni 3d's potential cut off at 0.44, 0.51 and 0.60 Å, the gap is 0.31, 0.29 and 0.26 eV, against 0.34 without it, so it was left out.", "With the correction, the projection is 82% Ni d and 11% O p at the valence top, and 82% Ni d and 12% Mo d at the conduction bottom. Both edges have much Ni d in them. The correction lowers all of a shell's orbitals alike, so the method is unreliable for such a gap.", "Band gap in r²SCAN+U itself, by our DFT code in the ground state: 2.25 eV, indirect, from M to K.", "Moments within atomic spheres in PBEsol-1/2: Ni 1.67 μB (r²SCAN+U has 1.69)."], "on_the_method": {"caveats": ["The least direct gap within one spin is 0.41 eV, at M. It began from free atoms with the ground state's moments, so a shell that has a choice of orbitals may have filled others than the ground state's.", "With the correction, the projection is 82% Ni d and 11% O p at the valence top, and 82% Ni d and 12% Mo d at the conduction bottom. Both edges have much Ni d in them. The correction lowers all of a shell's orbitals alike, so the method is unreliable for such a gap."]}}, "run_times": {"this_calculation": ["VASP, PBEsol-1/2 ground state and band-edge search, with the coarser runs that choose the correction (26 atoms, 48 k-points, spin-polarised): 2.4 h on 16 vCPUs (AMD EPYC)."]}}